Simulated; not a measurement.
{"formula": "ZnMnGa4S8", "space_group": "C2", "property": "band gap and magnetic moments under pressure", "method": {"name": "r²SCAN, from cells of slightly less and more volume with the shape and atoms relaxed, at 0 K", "program": "dft", "known_error": "In our tests of r²SCAN on nine mostly stiff crystals without moments, the gap's dE/d ln V was on average 1.0 eV from the measured one and its dE/dP 7 meV per GPa, though a soft crystal's error per GPa can be many times that, and those tests say nothing of a magnet's slopes."}, "notes": ["The remaining notes are on the crystal's structure and ground state.", "r²SCAN can choose the wrong magnetic order, or give one to a crystal that really has none."], "caution": "The crystal's structure or ground state is in some doubt; see the notes after the results.", "values": {"gap_slope_with_pressure_meV_per_GPa": 68.8, "gap_slope_with_log_volume_eV": -3.27, "least_direct_gap_slope_with_log_volume_eV": -3.27, "log_moment_slope_with_log_volume": 0.04, "hydrostatic_bulk_modulus_GPa": 47.6}, "structure": {"cell": {"a": 7.604, "b": 10.358, "c": 7.605, "beta": 90.03}, "sites": [["Zn", "2a", 0, 0, 0], ["Mn", "2b", 0, 0.4992, 0.5], ["Ga", "2a", 0, 0.4989, 0], ["Ga", "2b", 0, 1.0004, 0.5], ["Ga", "4c", 0.2493, 0.2497, 0.7534], ["S", "4c", 0.001, 0.8708, 0.7453], ["S", "4c", 0.0039, 0.3673, 0.2401], ["S", "4c", 0.241, 0.1322, 0.4994], ["S", "4c", 0.2445, 0.6283, 0.9959]], "relaxed_in": "r²SCAN", "starting_structure": "a guess, made by putting other elements into another crystal's structure, and relaxing or resizing it with learned potentials"}, "ground_state": {"method": "r²SCAN", "program": "dft", "energy_above_hull_meV_per_atom": 1, "band_gap_eV": 2.57, "magnetic_order": "antiferromagnetic"}, "notes_on_the_results": {"notes": ["With 2% less and more volume (steps of 0.02 in ln V), and the shape and atoms relaxed, in the same magnetic order, the pressure changes by +0.99 and −0.91 GPa, which is a bulk modulus of 47.6 GPa. Each 1% of volume changes a by 0.39%, b by 0.23% and c by 0.38%, and the angles too.", "The r²SCAN gap changes by +62 meV when squeezed and by −69 meV when stretched, so dE/d ln V is −3.27 eV and dE/dP is 68.8 meV per GPa.", "The gap stays direct, so the least direct gap has nearly the same slope.", "The integral of the spin density's size, which is 0.36 μB per atom, changes by −0.08% when squeezed and by +0.07% when stretched, so d ln m/d ln V is 0.04.", "The remaining notes are on the crystal's structure and ground state.", "Without a U, the gap in r²SCAN of a compound with moments on an open d shell can be several times too narrow."]}, "run_times": {"this_property": ["r²SCAN relaxation in a fixed cell, 9 runs (28 atoms, 72 k-points, spin-polarised): from 65 s (1 step) to 2.3 min (4 steps) on 16 vCPUs, summing to 16 min.", "r²SCAN single point with band energies, 3 runs (28 atoms, 72 k-points, bands at 36 k-points, spin-polarised): 57 to 63 s each on 16 vCPUs (AMD EPYC), summing to 3.0 min.", "Together these used 5.0 vCPU-hours."]}}